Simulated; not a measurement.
{"formula": "Zr6GaSn2", "space_group": "P-62m", "property": "Bader charges", "method": {"name": "r²SCAN, with Bader's analysis of the density", "program": "our DFT code", "known_error": "In our tests on over 100 crystals, our DFT code's and VASP's mean charges of an element differed by 0.01 e in the median, and by about 0.3 e at most, in perchlorates, where our DFT code's match a calculation with all the electrons."}, "notes": ["Sites are numbered by element in the order of the structure's list, and are given only where an element's atoms differ by 0.05 e or more.", "A Bader charge is not an oxidation state: in a salt it's usually smaller, and in an alloy it also counts how the atoms share the space.", "Our own script averages the atoms' charges, and gives any maximum of the density on a bond between two like atoms of a non-metal or metalloid to those atoms.", "Electrons between the atoms, as in an electride, count as an atom's unless the density has a maximum there.", "The values leave out spin–orbit coupling."], "values": {"mean_charges_e": {"Zr": 0.96, "Ga": -2.08, "Sn": -1.85}, "charges_of_unlike_sites_e": {"Zr1": 0.99, "Zr2": 0.94}, "mean_basin_volumes_Å3": {"Zr": 18.8, "Ga": 24.6, "Sn": 31.4}}, "structure": {"cell": {"a": 7.753, "c": 3.849}, "sites": [["Zr", "3f", 0.3982, 0, 0], ["Zr", "3g", 0.7523, 0, 0.5], ["Ga", "1a", 0, 0, 0], ["Sn", "2d", "1/3", "2/3", 0.5]], "relaxed_in": "r²SCAN", "starting_structure": "a calculated one from the Open Quantum Materials Database"}, "ground_state": {"method": "r²SCAN", "program": "our DFT code", "energy_above_hull_meV_per_atom": 0, "magnetic_order": "none"}, "run_times": {"this_property": ["Our DFT code, r²SCAN single point with Bader charges (9 atoms, 637 k-points): 45 s on 4 vCPUs (AMD EPYC)."]}}